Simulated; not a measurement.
{"material": "Cu₇In₃ with Ag on 8 of 28 Cu sites", "family": "alloyed compounds of solder joints and wire bonds", "design": {"compound": "Cu7In3", "pad_additive": "Ag", "pad_percent": 30, "solder_additive": "none", "solder_percent": 10}, "formula": "Cu5Ag2In3", "started_from": "a measured structure of the plain compound (Koster et al., Acta Crystallographica B 36, 3094, 1980; Crystallography Open Database 2106156)", "space_group_of_that_start": "P-1", "method": "r²SCAN, at 0 K, with the cell and atoms relaxed and without spin–orbit coupling", "check_against_measurements": {"summary": "For plain compounds the change of volume passed its check against diffraction, where differences between two missed by 1.6 percentage points (root mean square, 106 crystals), or 2.1 for those of Fe and Co (19). So did an additive's effect on it in alloys without Fe or Co, missing by 0.8 in 10 series. The heat was compared with calorimetry on 52 crystals, and on 11 additions, whose effects it missed by 3.7 kJ for each mole of atoms, against a bar of 2.5, and the energy above rivals is unchecked.", "properties": {"change of volume": {"bar": "missed, with an error in an additive's effect of 1.01 percentage points in alloys with Fe or Co, the only ones that missed, against a bar of 1 and 1.7 for predicting no change", "least_change_taken_as_resolved": "2.2 percentage points"}, "heat of reaction": {"bar": "missed, with an error in a change of 11 kJ for each mole of atoms, against a bar of 8 and 27 for predicting no change", "least_change_taken_as_resolved": "11.1 kJ/mol of atoms"}}}, "warnings": "The compound is in the lowest of the ordered structures that were tried, which isn't always the one that is known, and it may form only when hot or under pressure. Most measured compounds of Cu, Ni, Fe and Co give out more heat than is calculated, so a positive heat needn't mean that one doesn't form. The rivals are the elements and a list of binary compounds, calculated in the same way, with no solid solutions or ternary compounds. Phonons aren't tested.", "volume_change_on_forming_from_the_solid_elements_percent": -8.17, "heat_of_formation_kJ_per_mole_of_atoms": -1.98, "energy_above_its_rivals_kJ_per_mole_of_atoms": 2.16, "rivals_lowest_mixture_by_shares_of_the_atoms": {"Cu": 0.007, "Ag9In4": 0.289, "Cu7In3": 0.704}, "largest_move_of_an_atom_on_relaxing_angstrom": 0.29, "largest_strain_of_the_cells_shape_percent": 1.3, "passes_the_test_of_stability": true, "test_of_stability": "On relaxing, no atom moves by over 0.6 Å and the cell's shape strains by at most 12%. The crystal also lies at most 5 kJ for each mole of atoms above its rivals, or, if the compound without additives already lies above its own rivals, at most 5 kJ more than that.", "volume_cubic_angstrom_per_atom": 15.666, "density_g_per_cm3": 9.305, "structure_before_relaxing": {"cell_angstrom": [[6.8766, 0.0, 0.0], [0.0358, 9.333, 0.0], [1.2837, 2.9737, 9.777]], "symbols": ["Cu", "Cu", "Ag", "Cu", "Cu", "Cu", "Cu", "Cu", "Cu", "Cu", "Ag", "Ag", "Cu", "Cu", "Cu", "Cu", "Cu", "Cu", "Ag", "Ag", "Cu", "Ag", "Cu", "Cu", "Ag", "Ag", "Cu", "Cu", "In", "In", "In", "In", "In", "In", "In", "In", "In", "In", "In", "In"], "fractional_positions": [[0.0, 0.0, 0.0], [-0.0, 0.0, 0.5], [0.033, 0.981, 0.251], [0.967, 0.019, 0.749], [0.069, 0.765, 0.915], [0.931, 0.235, 0.085], [0.144, 0.24, 0.287], [0.856, 0.76, 0.713], [0.153, 0.572, 0.772], [0.847, 0.428, 0.228], [0.157, 0.541, 0.304], [0.843, 0.459, 0.696], [0.227, 0.45, 0.563], [0.773, 0.55, 0.437], [0.245, 0.857, 0.664], [0.755, 0.143, 0.336], [0.273, 0.15, 0.582], [0.727, 0.85, 0.418], [0.304, 0.145, 0.061], [0.696, 0.855, 0.939], [0.339, 0.002, 0.838], [0.661, 0.998, 0.162], [0.444, 0.706, 0.866], [0.556, 0.294, 0.134], [0.461, 0.694, 0.346], [0.539, 0.306, 0.654], [0.471, 0.413, 0.866], [0.529, 0.587, 0.134], [0.079, 0.72, 0.482], [0.921, 0.28, 0.518], [0.142, 0.265, 0.817], [0.858, 0.735, 0.183], [0.207, 0.472, 0.056], [0.793, 0.528, 0.944], [0.322, 0.836, 0.104], [0.678, 0.164, 0.896], [0.382, 0.006, 0.366], [0.618, 0.994, 0.634], [0.482, 0.364, 0.379], [0.518, 0.636, 0.621]]}, "structure_after_relaxing": {"cell_angstrom": [[6.9041, 0.0462, -0.0213], [0.0991, 9.2461, 0.0441], [1.2786, 3.0007, 9.8278]], "symbols": ["Cu", "Cu", "Ag", "Cu", "Cu", "Cu", "Cu", "Cu", "Cu", "Cu", "Ag", "Ag", "Cu", "Cu", "Cu", "Cu", "Cu", "Cu", "Ag", "Ag", "Cu", "Ag", "Cu", "Cu", "Ag", "Ag", "Cu", "Cu", "In", "In", "In", "In", "In", "In", "In", "In", "In", "In", "In", "In"], "fractional_positions": [[0.00427, 0.00036, -0.00818], [-0.00205, 0.00092, 0.50576], [0.0455, 0.95968, 0.2566], [0.97288, 0.02592, 0.744], [0.06624, 0.76885, 0.90508], [0.93447, 0.23283, 0.09153], [0.13015, 0.23527, 0.28902], [0.87091, 0.76739, 0.71246], [0.16097, 0.57402, 0.77577], [0.83775, 0.42144, 0.22744], [0.14972, 0.53723, 0.30418], [0.84865, 0.46656, 0.69537], [0.22836, 0.4451, 0.56537], [0.77375, 0.55933, 0.43101], [0.24058, 0.85919, 0.66379], [0.76203, 0.14176, 0.33995], [0.2614, 0.15154, 0.58024], [0.73099, 0.84883, 0.43729], [0.31807, 0.14739, 0.05699], [0.68448, 0.86587, 0.926], [0.32304, -0.00346, 0.82682], [0.65446, 0.99282, 0.16937], [0.42238, 0.69968, 0.86657], [0.5771, 0.30291, 0.13253], [0.45952, 0.71107, 0.3391], [0.53807, 0.29065, 0.66162], [0.47498, 0.42224, 0.86915], [0.52224, 0.57695, 0.13221], [0.07799, 0.71495, 0.4975], [0.92054, 0.28307, 0.51026], [0.14803, 0.26556, 0.81575], [0.85511, 0.72502, 0.17096], [0.20294, 0.46436, 0.05514], [0.79466, 0.5372, 0.94515], [0.30925, 0.82373, 0.08387], [0.70426, 0.18228, 0.90305], [0.38485, 0.01605, 0.38365], [0.61632, 0.98759, 0.63606], [0.48456, 0.35877, 0.37873], [0.5106, 0.63909, 0.62289]]}, "additives_sites": "One ordered arrangement, the lowest that the learned potential PET-MAD found on relaxing candidates. It also gave the starting volume.", "unused_percentage": "Where the design's additive is \"none\", nothing is added, and the percentage beside it has no effect.", "run_times": ["search of arrangements with the learned potential PET-MAD (40 atoms): 595 s on 16 vCPUs (AMD EPYC).", "r²SCAN relaxation of the cell (40 atoms): 2,086 s on 16 vCPUs (AMD EPYC).", "r²SCAN relaxation of the cell (40 atoms): 2,857 s on 60 vCPUs (Intel Xeon).", "r²SCAN bands in the DFT code (40 atoms): 169 s on 60 vCPUs (Intel Xeon)."]}